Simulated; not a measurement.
{"formula": "Ag3InF7", "space_group": "Cm", "property": "dielectric response", "method": {"name": "PBEsol+U (U = 5 eV on Ag) perturbation theory, at 0 K, in its magnetic order", "program": "dft", "known_error": "In our tests of PBEsol on magnetic insulators, nearly all with a U, the electronic permittivity was typically 17% above the measured one (17 crystals, whose mean errors ran from 5 to 40%), and the static one typically 15% off, mostly too high, and at worst by about 43% (19, many measured at room temperature), but no tested crystal had a moment on a 4d or 5d metal."}, "notes": ["HSE06, or a U, can also open a gap in a crystal that is really a metal, and an insulator's response then doesn't apply to it.", "The remaining notes are on the crystal's structure and ground state.", "Without a U, r²SCAN can turn an insulating oxide or halide with moments into a metal.", "r²SCAN can give a metal moments that are too large, or that the real one lacks, and can choose the wrong order."], "caution": "Some of these results are doubtful; see the notes after them.", "values": {"static_permittivity": null, "electronic_permittivity": null, "ionic_permittivity": null, "refractive_index": null, "principal_refractive_indices": null, "birefringence": null, "reflectance_below_the_gap": null, "electronic_polarisability_Å3_per_formula_unit": null, "static_permittivity_tensor": null, "electronic_permittivity_tensor": null, "born_charges_e": null, "infrared_active_frequencies_cm-1": null, "permittivity_that_each_adds": null, "other_optical_frequencies_cm-1": null, "highest_polar_longitudinal_frequency_cm-1": null}, "structure": {"cell": {"a": 7.935, "b": 7.602, "c": 6.657, "beta": 128.29}, "sites": [["Ag", "2a", 0, 0, 0], ["Ag", "4b", 0.0247, 0.2443, 0.5228], ["In", "2a", 0.5081, 0, 0.0496], ["F", "2a", 0.1606, 0, 0.7946], ["F", "2a", 0.4151, 0, 0.315], ["F", "2a", 0.8271, 0, 0.1811], ["F", "4b", 0.1203, 0.2656, 0.2679], ["F", "4b", 0.4384, 0.1955, 0.7798]], "relaxed_in": "r²SCAN", "starting_structure": "a calculated one from the Alexandria database"}, "ground_state": {"method": "r²SCAN", "program": "dft", "energy_above_hull_meV_per_atom": 37, "magnetic_order": "ferromagnetic", "kind_of_order_is_decided_in_this_method": false}, "notes_on_the_results": {"notes": ["In r²SCAN the gap is under 0.3 eV, so the crystal was relaxed again in PBEsol+U, with a U of 5 eV on Ag. These results are for that crystal, and the structure that is given is the one from which it began. The new cell is 1.6% larger, and its gap on the k-mesh is 0.16 eV.", "The numbers that follow are only as calculated, and are too unsure to count as results. In PBEsol+U the least direct gap is only 0.29 eV, under our limit of 0.3 eV, below which the response to a field may not be converged.", "Electronic permittivity ε∞, with the ions held: 13.33 along b, and from 3.89 to 6.00 in the plane of a and c, with a mean of 7.74. Well below the gap and above the vibrations, the mean gives a refractive index of 2.782, and the birefringence is 1.680. The least direct gap is only 0.29 eV in PBEsol+U, whose gaps are usually too narrow, so the electronic permittivity and the figures that grow with it may be too large. In our tests r²SCAN's ε∞ was 7% above measurement in GaAs, but 29% in Cu₂O, whose band edge has d states.", "Born charges in e, as means over directions, with their range over an element's sites: Ag +1.04 to +1.71, In +2.46, F −2.38 to +1.12.", "The static permittivity is too unsure to count as a result. A vibration at Γ is imaginary, at 209i cm⁻¹, so in PBEsol+U the crystal would distort, unless zero-point motion or heat holds it. The ions' response holds only at a minimum. Moving the atoms along the vibration at 209i cm⁻¹ would lower the space group to P1. From the electrons and the real vibrations alone, the static permittivity would be 22.6 along b, and from 9.35 to 11.6 in the plane of a and c, with a mean of 14.5. That leaves out a polar vibration that came out imaginary or at zero, so a real crystal's value may be far higher for a field along that vibration's dipole.", "Optical vibrations at Γ, without the longitudinal shift, run from 209i to 458 cm⁻¹, and number 30. The lowest optical vibration's kinetic energy is 95% F, and the highest one's 99% F. With the field that a long polar wave brings, the highest frequency in any direction is 461 cm⁻¹.", "By site, the lowest vibration's kinetic energy is 39% F2, 28% F1, 16% F5 and 12% F4.", "The crystal has no gap in r²SCAN, and a separate run found one of 0.47 eV in HSE06.", "The remaining notes are on the crystal's structure and ground state.", "The magnetic order is undecided, since the lowest states are too close to rank with confidence.", "The ground state's Fermi level lies about 0.3 eV below a gap of about 1.4 eV, with 1 hole between them for every 11 atoms."]}, "run_times": {"this_property": ["PBEsol+U single point, 6 runs (11 atoms, spin-polarised): from 8 s (32 k-points, light settings) to 42 s (245 k-points) on 4 vCPUs (AMD EPYC), summing to 2.0 min.", "PBEsol+U search for the lowest filling of the orbitals, 2 runs (11 atoms, 16 k-points, spin-polarised, light settings): 6 to 45 s each on 4 vCPUs (AMD EPYC).", "PBEsol+U relaxation (11 atoms, 245 k-points, spin-polarised, 7 steps): 40 s on 16 vCPUs (AMD EPYC).", "PBEsol+U single point with band energies (11 atoms, 245 k-points, bands at 230 k-points, spin-polarised): 26 s on 16 vCPUs (AMD EPYC).", "PBEsol+U single point with band energies (11 atoms, 245 k-points, bands at 10 k-points, spin-polarised): 34 s on 4 vCPUs (AMD EPYC).", "PBEsol+U DFPT Γ-point phonons, permittivity and Born charges with their ground state (11 atoms, 245 k-points, further k-points of its own for the field's response, spin-polarised): 3.1 min on 16 vCPUs (AMD EPYC).", "Together these used 80 vCPU-minutes."]}}